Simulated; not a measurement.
{"formula": "Mg2P2Se6", "space_group": "R-3", "property": "orbital make-up of the electronic states", "method": {"name": "r²SCAN+rVV10, with Löwdin's projections of the states", "program": "our DFT code", "known_error": "In our tests on 61 crystals, our DFT code and VASP agreed within 0.05 eV on a centre and 1 point on a share nine times in ten, but another choice of orbitals often changes a share by 10 to 60% of itself, and typically moves a centre by 0.1 eV, or by 0.3 for an early metal's d and 0.7 for a metal's p."}, "notes": ["Our DFT code projects the states on free atoms' orbitals, made orthogonal by Löwdin's method, and our own script averages over energy, so counts and shares are approximate.", "A shell's centre is the mean energy of the middle 80% of its filled states, over all its element's atoms, and its marks are the means around their 10% and 90% points. Its count includes its share of the bonds, so a formally empty shell has one too.", "Energies are from the valence-band top, and states are counted down to −17 eV. A shell may have gaps between its marks, so its centre is a mean and needn't be a level. Weight in a distant band can pull a mark far out, and the centre too.", "The shares of the highest filled and the lowest empty state are means over any states that are degenerate with them. Those within 0.3 eV can differ, since a flatter band nearby can outweigh that state.", "The rest of the states lies in shells that aren't named, such as most elements' outer s, or in no orbital, as between the atoms. Most metals' empty p shells aren't projected on, so their neighbours' counts and shares take in part of that weight.", "These states are calculated without spin–orbit coupling, which would split Se 4p.", "The remaining notes are on the crystal's structure and ground state.", "The gap in r²SCAN+rVV10 is typically 20 to 30% too narrow, by our tests."], "values": {"filled_shells": {"P 3p": {"electrons_per_atom": 3.0, "centre_eV": null, "lower_mark_eV": null, "upper_mark_eV": -2.5}, "Se 4p": {"electrons_per_atom": 4.7, "centre_eV": -2.14, "lower_mark_eV": -5.4, "upper_mark_eV": -0.5}}, "shares_within_0.3_eV_of_the_valence_band_top_percent": {"Se 4p": 97, "the rest": 2}, "shares_within_0.3_eV_of_the_conduction_band_bottom_percent": {"Se 4p": 50, "P 3p": 15, "the rest": 35}, "shares_of_the_highest_filled_state_percent": {"Se 4p": 99, "the rest": 1}, "shares_of_the_lowest_empty_state_percent": {"Se 4p": 45, "P 3p": 19, "the rest": 36}}, "structure": {"cell": {"a": 6.394, "c": 20.234}, "sites": [["Mg", "6c", 0, 0, 0.1677], ["P", "6c", 0, 0, 0.4451], ["Se", "18f", 0.0016, 0.3384, 0.2514]], "relaxed_in": "r²SCAN+rVV10", "starting_structure": "a measured one from the Crystallography Open Database"}, "ground_state": {"method": "r²SCAN+rVV10", "program": "our DFT code", "energy_above_hull_meV_per_atom": 0, "magnetic_order": "none"}, "notes_on_the_results": {"notes": ["Part of P 3p lies far down, among the s bands, which pull its lower mark down to −12.9 eV, and can pull its centre too, which comes out at −6.35 eV, so neither is given as a value."]}, "run_times": {"this_property": ["Our DFT code, r²SCAN+rVV10 single point with density of states (10 atoms, 5×5×5 k-mesh, 11×11×11 k-mesh for the density of states): 14 s on 16 vCPUs (AMD EPYC)."]}}